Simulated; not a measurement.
{"formula": "La3NiRh", "space_group": "C2/m", "property": "electric field gradients and quadrupole couplings", "method": {"name": "r²SCAN", "program": "our DFT code", "known_error": "In our tests on 74 crystals, 83 quadrupole couplings of various elements lay typically 10% from the measured ones, and within 25% four times in five, though small ones can be far off."}, "notes": ["The gradients are for atoms at rest. Vzz is the tensor's principal value of largest size. A coupling is the size of eQVzz/h, for the isotope's tabulated quadrupole moment Q (Stone, IAEA, INDC(NDS)-0833, 2021). A site's number counts its element's sites in the structure's order.", "The gradient at Ni is less sure than the known error says. In our repeats of gradients over 0.3 × 10²¹ V/m² that passed our other checks, our DFT code's and VASP's sizes differed by over a quarter at 17 of 48 sites of Ni and 12 of 44 of Ir, against 4% of all others."], "caution": "Some of these results are doubtful; see the notes after them.", "values": {"sites": {"La1": {"Vzz_1e21_V_per_m2": 8.55, "asymmetry": 0.03, "Vzz_axis": "at 82° to its shortest bond (to Rh)", "isotope": "139La", "quadrupole_coupling_size_MHz": 42.6, "highest_NQR_line_MHz": 9.13}, "La2": {"Vzz_1e21_V_per_m2": 3.63, "asymmetry": 0.53, "Vzz_axis": "at 61° to its shortest bond (to Ni)", "isotope": "139La", "quadrupole_coupling_size_MHz": 18.1, "highest_NQR_line_MHz": 3.76}, "La3": {"Vzz_1e21_V_per_m2": -6.54, "asymmetry": 0.22, "Vzz_axis": "towards a neighbouring Rh", "isotope": "139La", "quadrupole_coupling_size_MHz": 32.6, "highest_NQR_line_MHz": 6.95}, "Ni": {"Vzz_1e21_V_per_m2": -5.86, "asymmetry": 0.38, "isotope": "61Ni", "quadrupole_coupling_size_MHz": 22.9, "highest_NQR_line_MHz": 11.8}, "Rh": {"Vzz_1e21_V_per_m2": -2.94, "asymmetry": 0.01}}}, "structure": {"cell": {"a": 13.38, "b": 4.032, "c": 10.763, "beta": 100.28}, "sites": [["La", "4i", 0.1114, 0, 0.2417], ["La", "4i", 0.1286, 0, 0.588], ["La", "4i", 0.3665, 0, 0.0962], ["Ni", "4i", 0.4856, 0, 0.6152], ["Rh", "4i", 0.2604, 0, 0.8305]], "relaxed_in": "r²SCAN", "starting_structure": "a calculated one from the Alexandria database"}, "ground_state": {"method": "r²SCAN", "program": "our DFT code", "energy_above_hull_meV_per_atom": 50, "magnetic_order": "none"}, "notes_on_the_results": {"notes": ["At Ni and Rh, a coarser mesh of k-points may change the gradient by up to a quarter, or by 0.04 × 10²¹ V/m² where it is small."]}, "run_times": {"this_property": ["Our DFT code, r²SCAN single point with electric field gradients, 2 runs (10 atoms): 42 s (750 k-points) and 60 s (1,440 k-points) on 16 vCPUs (AMD EPYC)."]}}